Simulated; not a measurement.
{"formula": "TiNiGe", "space_group": "F-43m", "property": "effective masses", "method": {"name": "r²SCAN without spin–orbit coupling or phonons, as the bare bands' conductivity masses, averaged over each edge's carriers at 300 K", "program": "The DFT code and BoltzTraP2 26.3.1", "known_error": "We have no test on the edges of a gap that may lie between d levels, whose masses depend strongly on the functional."}, "notes": ["The distance to the next band is the least at one k-point, among the states within 0.1 eV of the edge.", "The remaining notes are on the crystal's structure and ground state.", "In an intermetallic compound, boride, carbide or silicide of a transition metal, the gap in r²SCAN can be too wide as well as too narrow."], "structure": {"cell": {"a": 5.619}, "sites": [["Ti", "4a", 0, 0, 0], ["Ni", "4c", 0.25, 0.25, 0.25], ["Ge", "4b", 0.5, 0.5, 0.5]], "relaxed_in": "r²SCAN", "starting_structure": "a calculated one from the Alexandria database"}, "values": {"electron_mass_mₑ": 0.96, "electron_density_of_states_mass_mₑ": 2.4, "effective_density_of_conduction_states_at_300_K_per_cm3": 9.6e+19, "conduction_bottom_at": "X", "distance_to_the_next_conduction_band_eV": 0.72, "hole_mass_mₑ": 1.2, "hole_density_of_states_mass_mₑ": 4.6, "effective_density_of_valence_states_at_300_K_per_cm3": 2.5e+20, "valence_top_at": "Γ", "distance_to_the_next_valence_band_eV": 0.0}, "ground_state": {"method": "r²SCAN", "program": "dft", "energy_above_hull_meV_per_atom": 0, "magnetic_order": "none"}, "notes_on_the_results": {"notes": ["Three bands meet at the valence top, to within 5 meV."]}, "run_times": {"this_property": ["r²SCAN single point with band energies, 7 runs (3 atoms, 8×8×8 k-mesh): from 5 s (bands at 1 k-point) to 9 s (bands at 320 k-points) on 4 vCPUs (AMD EPYC), summing to 48 s.", "BoltzTraP2, band interpolation and Boltzmann transport (3 atoms, 4 bands, 528 irreducible k-points): 62 s on 4 vCPUs (AMD EPYC).", "Together these used 7.3 vCPU-minutes."]}}